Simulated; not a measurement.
{"formula": "Ge7Si9", "space_group": "P1", "property": "surface energy and band edges", "of": {"face": "(1 2 0)", "terminations": ["Ge3Si5, with Ge4Si4 at 0.80 Å beneath it as cut", "Ge4Si4, with Ge3Si5 at 0.80 Å beneath it as cut"]}, "method": {"name": "r²SCAN on a slab, with HSE06 for the band edges that are marked so", "program": "dft", "known_error": "In our tests on ten faces, ionisation energies were on average 0.4 eV off in HSE06 and 0.8 in r²SCAN, and up to 1.1 and 1.7 too low (MgO), and seven faces' affinities 0.3 and 0.4 eV off on average, and up to 0.9 and 1.2; the surface energy is untested."}, "notes": ["The band edges given are the crystal's own.", "The surface stress is rough: in our test on one face of a metal, it went from 0.8 to 1.9 N/m with the mesh and the thickness.", "The slab's two sides differ, so its energy and stress are their means, and any pair of numbers is in the order of the terminations.", "The slab is bare and stoichiometric. A learned potential (PET-OMat) chose its cut and starting positions, from which r²SCAN relaxed it, with its middle held. A reconstruction may have been missed."], "caution": "Some of these results are doubtful; see the notes after them.", "structure": {"cell": {"a": 5.534, "b": 7.826, "c": 15.661, "alpha": 90, "beta": 90.01, "gamma": 90.01}, "sites": [["Ge", "1a", 0, 0, 0], ["Ge", "1a", -0.0006, 0.0019, 0.4973], ["Ge", "1a", 0.237, 0.494, 0.8713], ["Ge", "1a", 0.2389, 0.4929, 0.3722], ["Ge", "1a", 0.2396, 0.4938, 0.1248], ["Ge", "1a", 0.2414, 0.496, 0.622], ["Ge", "1a", 0.2481, 0.001, 0.8713], ["Ge", "1a", 0.4939, 0.7503, 0.1257], ["Ge", "1a", 0.4915, 0.7506, 0.3711], ["Ge", "1a", 0.4982, 0.7458, 0.87], ["Ge", "1a", 0.7371, 0.2505, 0.9983], ["Ge", "1a", 0.7436, 0.7462, 0.4991], ["Ge", "1a", 0.7485, 0.7449, 0.9983], ["Ge", "1a", 0.9903, 0.9987, 0.7445], ["Si", "1a", 0.2441, 0.0021, 0.3708], ["Si", "1a", 0.2446, 0.0013, 0.1263], ["Si", "1a", 0.2518, 0.9991, 0.622], ["Si", "1a", 0.491, 0.7489, 0.6234], ["Si", "1a", 0.4927, 0.2452, 0.1258], ["Si", "1a", 0.4964, 0.2449, 0.3727], ["Si", "1a", 0.4963, 0.2463, 0.622], ["Si", "1a", 0.497, 0.2494, 0.8699], ["Si", "1a", 0.7398, 0.2489, 0.4976], ["Si", "1a", 0.74, 0.2506, 0.7458], ["Si", "1a", 0.7417, 0.2463, 0.2486], ["Si", "1a", 0.7439, 0.7447, 0.7443], ["Si", "1a", 0.7515, 0.749, 0.2488], ["Si", "1a", 0.984, 0.4956, 0.2483], ["Si", "1a", 0.986, 0.4966, 0.7459], ["Si", "1a", 0.9885, 0.4937, 0.4974], ["Si", "1a", 0.994, 0, 0.2485], ["Si", "1a", 0.9952, 0.4954, 0.9986]], "relaxed_in": "r²SCAN", "starting_structure": "a calculated one from the Open Quantum Materials Database", "slab": {"atoms": 192, "thickness_A": 19.2, "surface_cell": {"a": 13.56, "b": 15.66, "gamma": 90.0}}}, "values": {"mean_surface_energy_J_per_m2": 1.45, "ionisation_energy_eV": [4.91, 4.96], "electron_affinity_eV": [4.21, 4.26], "ionisation_energy_hse06_eV": [5.06, 5.12], "electron_affinity_hse06_eV": [4.03, 4.09], "work_function_eV": [4.77, 4.82], "mean_tensile_surface_stress_averaged_over_directions_N_per_m": 0.3, "outer_atoms_move_out_from_slab_middle_A": [{"Si": {"least": -0.54, "greatest": 0.48}, "Ge": {"least": -0.47, "greatest": 0.53}}, {"Ge": {"least": -0.51, "greatest": 0.53}, "Si": {"least": -0.6, "greatest": 0.33}}]}, "ground_state": {"method": "r²SCAN", "program": "dft", "energy_above_hull_meV_per_atom": 8, "magnetic_order": "none"}, "notes_on_the_results": {"notes": ["The slab has no gap, because its faces have states of their own or charge passes between them. Moments or a larger reconstruction could open a gap and lower the energy.", "Broken Ge–Ge, Ge–Si and Si–Si bonds may be left dangling, and a face that rebonds can have a far lower energy and other band edges.", "HSE06 was run on a mesh that is coarse for a slab with no gap, so its band edges are less sure.", "The cut breaks 3.3 Si–Si (2.35 to 2.38 Å), 2.4 Ge–Ge (2.43 to 2.45 Å) and 1.9 Ge–Si (2.38 to 2.41 Å) bonds per nm², for the two new faces together.", "The remaining notes are on the crystal's structure and ground state.", "At its size, the gap in r²SCAN is typically 20 to 40% too narrow, by our tests, and can be under half the real one."]}, "run_times": {"this_property": ["The learned potential PET-OMat, first guess at the structure, which DFT may not use (32 atoms): 12 s on 4 vCPUs (AMD EPYC).", "The learned potential PET-OMat, screening and relaxations of candidate slabs, 4 runs (at most 128 atoms): from 2.0 min (1 face) to 7.4 min (18 faces) on 16 vCPUs (AMD EPYC), summing to 14 min.", "r²SCAN single point, 21 runs: from 35 s (32 atoms, 66 k-points) to 18 min (192 atoms, 14 k-points, cell with vacuum) on 16 vCPUs, summing to 99 min.", "r²SCAN relaxation in a fixed cell, 9 runs (cell with vacuum): from 4.1 min (128 atoms, 9 k-points, 4 steps) to 38 min (192 atoms, 10 k-points, 17 steps) on 16 vCPUs, summing to 87 min.", "HSE06 single point with band energies (32 atoms, 18 k-points, bands at 4 k-points): 55 s on 32 vCPUs (AMD EPYC).", "r²SCAN single point with band energies, 2 runs (32 atoms, bands at 1 k-point): 13 s (24 k-points) and 15 s (30 k-points) on 16 vCPUs (AMD EPYC).", "HSE06 single point, 3 runs (128 atoms, cell with vacuum): from 7.3 min (3 k-points) to 15 min (4 k-points) on 16 vCPUs (AMD EPYC), summing to 35 min.", "Together these used 64 vCPU-hours.", "These runs were for 3 cuts of its faces together."]}}